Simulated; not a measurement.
{"property": "core-level binding energies and their shifts (XPS)", "surface": "bare Si(100), with buckled dimers (p(2×2))", "species": "SO2 (sulfur dioxide), adsorbed whole. 2 of its O are each bonded to 1 Si of the surface.", "structure_from": "r²SCAN+rVV10 in our DFT code relaxed it, after a search with a learned potential. It's the lowest structure found in which the adsorbate stays whole, and its reactions, which may lead lower, weren't searched for. In that functional it lies at -2.85 eV from the clean slab and the free adsorbate.", "series": ["Core levels after adsorption of SO2 on Si(100), changing how the surface is ended"], "slab": "The slab was cut from the bulk crystal, with 7 atomic layers and an H-capped back. The lowest 2 layers and their H are held. Here its cell has 56 Si, 16 H, 2 O and S in all, on 1.18 nm², which makes 0.85 of the added species per nm². The p(2×2) buckling stands in for the real face's closely related c(4×2).", "definition": "A binding energy is the energy that takes one electron out of that atom's core shell, with the other electrons relaxed and the nuclei held, as in the main line of an X-ray photoelectron spectrum (XPS). It counts from the clean face's vacuum level, with the substrate's own lines held where they are on the clean face, as spectra are aligned in practice. A measured spectrum counts from the sample's Fermi level, and so lies several eV lower, so it's the distances between the lines here, the substrate's included, that compare with one. A shift is this line less the other, so that a positive one is a higher binding energy. Its initial-state part is the change in the depth of the shell's Kohn–Sham level without a hole, and its final-state part is the rest, which is negative where the hole is better screened. Satellites, multiplets and vibrations are left out.", "method": "Plane-wave PAW DFT in VASP 6.6.1, in r²SCAN, HSE06 and PBEsol, all on that one structure, with a cutoff of 450 eV, real-space projectors, Gaussian smearing of 0.05 eV, a shifted 2×2 mesh, and the Coulomb kernel cut off across the vacuum. The PAW files are Si_GW, H, O and S_GW. Each energy is the difference of two self-consistent total energies, with and without the hole (ΔSCF). The hole is spherical and has no spin, and the rest of the core is frozen. The runs have no spin. The electron leaves the slab. Our own classical correction turns the thin slab, with a hole in every cell, into a thick solid with one hole. It treats the hole as a charge in a layered dielectric (after Komsa and Pasquarello, Phys. Rev. Lett. 110, 095505, 2013), whose permittivity is the slab's own answer to a field in r²SCAN. With a hole the bands' fillings are held, with few or no empty bands, so VASP's warnings of too few bands and of their order are expected. The energy is minimised until a step gains under 3 meV, or for at most 16 steps (twice, if those still gain over 30), in PBEsol from the ground state's orbitals, and then in each other functional from the last one's. That aims at the state which grows out of the ground state, though where the hole pulls an empty level down, electrons can drift into it. HSE06 took one point of that mesh, plus r²SCAN's change from there to the whole mesh. Charges are Bader's, from critic2, and count the hole's own. They're only a rough guide to a shift, since a hole makes its atom's basin swell, and the border between two atoms of one element moves easily. So a species' gain of Bader electrons overstates what the hole draws from the slab, most of all where its atom is bonded to the surface. A bond here is a distance within about 0.4 Å of the sum of two covalent radii.", "scale": "The calculation gives only differences, so each functional is made to match one measured line of each element, which no shift depends on: O 1s at 539.9 eV in H2O gas (as given by Ozaki et al., 2016); S 2p3/2 at 170.2 eV in H2S gas (as given by Jolly, 1980); Si 2p3/2 at 107.1 eV in SiH4 gas (our estimate from the 107.3 eV that Ozaki et al., 2016 give for Si 2p, which we take for the doublet's centre).", "known_errors": "Our lab check was on bare and ended faces of Si, Ge, diamond and SiC, small organic molecules on Si and Ge, and bare III–V faces. r²SCAN missed 31 measured shifts between two lines of one element in one sample by 0.12 eV on average, or 25% of their mean size (HSE06 by 0.12 eV and PBEsol by 0.14 eV), and by 0.6 at most, and had the right sign in 24 of the 25 of 0.2 eV or more. It missed 6 distances between lines of unlike elements by 0.17 eV on average, or 0.06% (HSE06 by 0.16 eV and PBEsol by 0.24 eV), and by 0.3 at most. In a change of those from one species or surface to another it missed by 0.23 eV, or 25% of the changes' mean size. That met our own marks. It had no case like this one, with such a species on this sort of substrate, so these values' errors may be larger. On the molecules by which we chose the PAW files, r²SCAN's shifts differed on average from those of all-electron PySCF, whose whole core relaxes, by 0.03 eV for O (2%; 8 molecules; 0.05 eV in the final-state part alone), 0.29 eV for S (6%; 6 molecules; 0.05 eV in the final-state part alone) and 0.18 eV for Si (7%; 6 molecules; 0.11 eV in the final-state part alone). In tests on a few insulators and semiconductors, a line moved by 0.03 eV on average and 0.16 at most with the holes twice as far apart, at the same coverage (21 holes, in PBEsol); by 0.03 eV on average and 0.10 at most with a thicker slab (9 holes, in PBEsol); by 0.01 eV on average and 0.08 at most with a finer k-mesh (15 holes, in PBEsol); by 0.03 eV on average and 0.13 at most with a cutoff of 600 eV and exact projectors (9 holes, in r²SCAN). No shift of a surface species from a free molecule was checked against measurements, and such a one also has the error of the face's vacuum level. The lines are for this coverage, and include the field of the species in the other cells. In three PBEsol tests outside metals, a quarter of the coverage moved a line by 0.14 to 0.37 eV, or 14 to 27% of the species' change to the vacuum level. A line also depends on its structure: bonds 0.02 Å shorter moved one molecule's Hf 4f by 0.22 eV.", "substrate": {"about": "Its own lines are of a hole on one atom near the clean slab's middle, which is only 4 Å under its outermost atoms, moved by their initial-state shifts to the mean of that element's atoms there.", "binding_energy_eV": {"Si 2p3/2": {"r²SCAN": 104.24, "HSE06": 104.29, "PBEsol": 104.34}}, "standard_deviation_of_those_atoms'_levels_in_r²SCAN_eV": {"Si": 0.17}, "electronic_permittivity_in_the_slab's_middle_in_r²SCAN": 12.9, "change_of_the_vacuum_level_from_the_clean_face's_in_r²SCAN_eV": 0.16}, "lines": [{"line": "O 1s", "atom": "O1", "which_is": "O in SO2, bonded to S, and to Si of the surface", "atoms_like_it_with_itself": 2, "bond_lengths_ang": {"S": [1.65], "surface Si": [1.71]}, "height_over_the_clean_face's_outermost_heavy_atom_ang": 1.3, "binding_energy_eV": {"r²SCAN": 536.78, "HSE06": 536.69, "PBEsol": 536.81}, "shifts": [{"from": "free SO2's O bonded to S", "eV": {"r²SCAN": -3.09, "HSE06": -3.16, "PBEsol": -3.13}, "initial-state_part_in_r²SCAN_eV": -0.25, "final-state_part_in_r²SCAN_eV": -2.84}], "in_r²SCAN": {"bader_charge_without_and_with_the_hole_e": [-1.34, -0.81], "species'_gain_of_bader_electrons_with_the_hole": 0.31, "range_of_the_like_atoms'_initial-state_shifts_from_this_one_eV": [0.0, 0.08], "correction_for_the_hole's_images_already_included_eV": 2.53}}, {"line": "S 2p3/2", "atom": "S2", "which_is": "S in SO2, bonded to 2 O", "atoms_like_it_with_itself": 1, "bond_lengths_ang": {"O": [1.65, 1.66]}, "height_over_the_clean_face's_outermost_heavy_atom_ang": 1.9, "doubt": "Its energy was slow to settle, probably as electrons drifted into a level that the hole pulls down. So every functional's value may include some or all of that transfer, and a measured line may be split, or lie higher. ", "binding_energy_eV": {"r²SCAN": 169.48, "HSE06": 169.61, "PBEsol": 169.39}, "shifts": [{"from": "free SO2's S bonded to 2 O", "eV": {"r²SCAN": -5.26, "HSE06": -5.36, "PBEsol": -5.14}, "initial-state_part_in_r²SCAN_eV": -1.92, "final-state_part_in_r²SCAN_eV": -3.34}], "in_r²SCAN": {"bader_charge_without_and_with_the_hole_e": [1.09, 0.95], "species'_gain_of_bader_electrons_with_the_hole": 0.41, "correction_for_the_hole's_images_already_included_eV": 2.55}}, {"line": "Si 2p3/2", "atom": "Si3", "which_is": "surface Si bonded to 3 Si, and to O of the species", "atoms_like_it_with_itself": 2, "bond_lengths_ang": {"Si": [2.35, 2.35, 2.37], "species O": [1.71]}, "height_over_the_clean_face's_outermost_heavy_atom_ang": -0.4, "binding_energy_eV": {"r²SCAN": 104.84, "HSE06": 104.89, "PBEsol": 104.9}, "shifts": [{"from": "the substrate's own line", "eV": {"r²SCAN": 0.6, "HSE06": 0.6, "PBEsol": 0.56}, "initial-state_part_in_r²SCAN_eV": 0.32, "final-state_part_in_r²SCAN_eV": 0.28}], "in_r²SCAN": {"bader_charge_without_and_with_the_hole_e": [0.7, -0.36], "range_of_the_like_atoms'_initial-state_shifts_from_this_one_eV": [0.0, 0.21], "correction_for_the_hole's_images_already_included_eV": 2.3}}], "agreement_of_the_functionals": {"shifts_whose_sign_they_agree_on": 3, "shifts_whose_sign_they_disagree_on": 0, "their_mean_span": "0.11 eV, or 4% of the shifts' mean size"}, "clean_face's_top_atoms'_binding_energies_in_r²SCAN_eV": ["Si bonded to 3 Si, 0.0 Å deep: 103.74", "Si bonded to 4 Si, 1.5 Å deep: 104.27", "Si bonded to 3 Si, 0.7 Å deep: 104.46"], "structure": {"about": "In Å, with z along the outward normal. The atoms with lines are numbered, and the rest of the species and the slab's nearest atoms follow.", "cell_ang": [[10.872, 0.0, 0.0], [0.0, 10.872, 0.0], [0.0, 0.0, 22.0]], "atoms": ["O1 0.00 0.00 0.00", "S2 -1.50 0.35 0.62", "Si3 -0.06 0.04 -1.71", "O -1.79 1.86 -0.02", "Si -1.72 1.73 -1.72", "Si -1.08 -1.79 -2.77", "Si 1.78 1.04 -2.77", "Si -0.89 3.60 -2.83", "Si -2.27 -0.45 -4.30", "Si 0.44 2.25 -4.30", "Si -3.61 0.87 -2.83"]}, "run_times": ["the ground state of a slab in VASP, in PBEsol and then r²SCAN, with its answer to a field (75 atoms): 591 s on 16 vCPUs (AMD EPYC).", "the ground state of a slab in VASP, in PBEsol and then r²SCAN and then HSE06 (75 atoms): 605 s on 16 vCPUs (AMD EPYC).", "a core hole of a slab in VASP, in PBEsol and then r²SCAN, 3 runs (75 atoms): 172 to 254 s each on 16 vCPUs (Intel Xeon).", "a core hole of a slab in VASP, in PBEsol and then r²SCAN and then HSE06, 3 runs (75 atoms): 351 to 521 s each on 16 vCPUs (AMD EPYC)."]}